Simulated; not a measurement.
{"formula": "Co5Ni4Pt4", "space_group": "I4/m", "property": "Bader charges", "method": {"name": "r²SCAN, with Bader's analysis of the density", "program": "our DFT code", "known_error": "In our tests on over 100 crystals, our DFT code's and VASP's mean charges of an element differed by 0.01 e in the median, and by about 0.3 e at most, in perchlorates, where our DFT code's match a calculation with all the electrons."}, "notes": ["Sites are numbered by element in the order of the structure's list, and are given only where an element's atoms differ by 0.05 e or more.", "A Bader charge is not an oxidation state: in a salt it's usually smaller, and in an alloy it also counts how the atoms share the space.", "Our own script averages the atoms' charges, and gives any maximum of the density on a bond between two like atoms of a non-metal or metalloid to those atoms.", "Electrons between the atoms, as in an electride, count as an atom's unless the density has a maximum there.", "The values leave out spin–orbit coupling.", "The remaining notes are on the crystal's structure and ground state.", "r²SCAN puts the magnetic metals Cr, Fe and Co too low in energy beside many of their compounds, so one that has been made can seem unstable, most of all where that element is among its competing phases.", "r²SCAN can give a metal moments that are too large, or that the real one lacks, and can choose the wrong order."], "structure": {"cell": {"a": 9.274, "c": 3.716}, "sites": [["Co", "2a", 0, 0, 0], ["Co", "8h", 0.3166, 0.4621, 0], ["Ni", "8h", 0.076, 0.6083, 0], ["Pt", "8h", 0.1458, 0.2331, 0]], "relaxed_in": "r²SCAN", "starting_structure": "a calculated one from the Alexandria database"}, "values": {"mean_charges_e": {"Co": 0.39, "Ni": 0.18, "Pt": -0.67}, "charges_of_unlike_sites_e": {"Co1": 0.32, "Co2": 0.41}, "mean_basin_volumes_Å3": {"Co": 10.1, "Ni": 10.6, "Pt": 16.8}}, "ground_state": {"method": "r²SCAN", "program": "our DFT code", "energy_above_hull_meV_per_atom": 36, "magnetic_order": "ferromagnetic"}, "run_times": {"this_property": ["Our DFT code, r²SCAN single point with Bader charges (13 atoms, 648 k-points, spin-polarised): 66 s on 16 vCPUs (AMD EPYC)."]}}